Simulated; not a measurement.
{"formula": "MgMoO4·H2O", "space_group": "P-1", "property": "Seebeck coefficient against doping and temperature", "of": {"carriers": "holes"}, "method": {"name": "Boltzmann equation at a constant relaxation time, on HSE06's bands with spin–orbit coupling, as our own script fitted them to its levels and r²SCAN's", "program": "The DFT code and BoltzTraP2 26.3.1", "known_error": "In our only tests with gaps over 1 eV in r²SCAN, on three oxides and TiCoSb, whose gaps reach 2.2 eV, it fell short of all 14 measured coefficients, typically by a third."}, "notes": ["BoltzTraP2 interpolated the bands from 106 k-points that symmetry leaves distinct, and misses further points near the edges by about 2 meV.", "Each mass is that of one parabolic band with as many holes and the same conductivity or Seebeck coefficient.", "The values without an axis are for grains of all orientations side by side. In so low a symmetry the axes are the conductivity's principal ones, which are found anew at each doping and temperature.", "While one sign of carrier conducts, the coefficient depends on how the relaxation time changes with energy, and not on its length. The second set of values has scattering in proportion to the density of states, which in doped crystals missed measurements by more, nearly always falling short, and sometimes had the wrong sign.", "Doping only moves the Fermi level in the static crystal's bands, which is crude at 10²¹ per cm³. Phonon drag and polarons are left out, and whether the crystal can be so doped or so heated isn't calculated.", "The remaining notes are on the crystal's structure and ground state.", "In a wide-gap oxide of Ti, V, Nb, Ta, Mo or W, the gap in r²SCAN is typically 0 to 15% below the measured edge of absorption, by our tests."], "caution": "Some of these results are doubtful; see the notes after them.", "values": {"net_doping_per_cm3": [1e+18, 1e+19, 1e+20, 1e+21], "seebeck_coefficient_microvolt_per_K": {"300 K": [791, 593, 394, 198], "600 K": [850, 652, 453, 255], "900 K": [877, 678, 480, 281]}, "seebeck_coefficient_with_scattering_by_density_of_states_microvolt_per_K": {"300 K": [758, 560, 363, 175], "600 K": [863, 665, 467, 274], "900 K": [897, 699, 500, 303]}, "seebeck_coefficient_by_axis_microvolt_per_K": {"best conducting": {"300 K": [790, 592, 393, 198], "600 K": [857, 659, 460, 264], "900 K": [885, 687, 488, 290]}, "second": {"300 K": [769, 571, 372, 174], "600 K": [827, 629, 431, 242], "900 K": [874, 676, 478, 278]}, "third": {"300 K": [833, 635, 436, 236], "600 K": [856, 658, 458, 245], "900 K": [854, 656, 457, 257]}}, "conductivity_over_relaxation_time_1e18_per_ohm_m_s": {"300 K": [0.0027, 0.027, 0.27, 2.5], "600 K": [0.0018, 0.018, 0.18, 1.7], "900 K": [0.0015, 0.015, 0.15, 1.4]}, "conductivity_over_relaxation_time_by_axis_1e18_per_ohm_m_s": {"best conducting": {"300 K": [0.0045, 0.044, 0.44, 4.1], "600 K": [0.0031, 0.031, 0.31, 2.9], "900 K": [0.0026, 0.026, 0.26, 2.5]}, "second": {"300 K": [0.0023, 0.023, 0.23, 2.0], "600 K": [0.0013, 0.013, 0.12, 1.2], "900 K": [0.00098, 0.0098, 0.097, 0.94]}, "third": {"300 K": [0.0013, 0.013, 0.13, 1.3], "600 K": [0.0011, 0.011, 0.11, 1.0], "900 K": [0.00084, 0.0084, 0.083, 0.79]}}, "fermi_level_below_the_valence_band_top_eV": {"300 K": [-0.19, -0.13, -0.07, 0.0], "600 K": [-0.42, -0.3, -0.18, -0.06], "900 K": [-0.67, -0.49, -0.31, -0.13]}, "conductivity_mass_in_electron_masses": {"300 K": [11, 11, 11, 12], "600 K": [16, 16, 16, 16], "900 K": [19, 19, 19, 20]}, "seebeck_mass_in_electron_masses": {"300 K": [10, 10, 10, 9.5], "600 K": [7.9, 7.9, 7.9, 7.6], "900 K": [6.5, 6.5, 6.5, 6.3]}, "highest_power_factor_over_relaxation_time_1e10_W_per_m_K2_s": {"300 K": 9.6, "600 K": 11, "900 K": 11}, "doping_at_that_power_factor_per_cm3": {"300 K": 1e+21, "600 K": 1e+21, "900 K": 1e+21}, "seebeck_coefficient_at_that_power_factor_microvolt_per_K": {"300 K": 198, "600 K": 255, "900 K": 281}, "gap_of_these_bands_eV": 5.69}, "structure": {"cell": {"a": 5.656, "b": 5.832, "c": 6.889, "alpha": 100.8, "beta": 95.12, "gamma": 106.34}, "sites": [["Mg", "2i", 0.1405, 0.2092, 0.1937], ["Mo", "2i", 0.2449, 0.3787, 0.7489], ["O", "2i", 0.1202, 0.1386, 0.8758], ["O", "2i", 0.1428, 0.2687, 0.4944], ["O", "2i", 0.1425, 0.6342, 0.8303], ["O", "2i", 0.4085, 0.0295, 0.2173], ["O", "2i", 0.4243, 0.5292, 0.2066], ["H", "2i", 0.3691, 0.8525, 0.1895], ["H", "2i", 0.424, 0.9057, 0.8126]], "relaxed_in": "r²SCAN", "starting_structure": "a measured one from the Crystallography Open Database"}, "ground_state": {"method": "r²SCAN", "program": "dft", "energy_above_hull_meV_per_atom": 0, "magnetic_order": "none"}, "notes_on_the_results": {"notes": ["The holes are so heavy that they may hop rather than move in bands, which the calculation assumes.", "The bands are r²SCAN's, corrected by a fit to HSE06's own levels at 42 k-points. Near the edges the fit misses a point that is left out of it by about 2 meV, on average.", "The bands have a gap of 5.69 eV, against a gap of 4.59 eV in r²SCAN with spin–orbit coupling.", "Within 0.3 eV of their top, the valence bands have maxima at Γ (one valley), at a point near k = (0.28, 0.22, −0.37) (2 valleys, 0.06 eV lower) and at the zone-boundary point k = (0, 0.5, −0.5) (one valley, 0.24 eV lower). Here k is in the reciprocal axes of the conventional cell. Valleys with a barrier of under 15 meV between them count as one.", "The highest power factor is sought among the dopings of 10¹⁷ to 10²¹ per cm³ that give the coefficient the carriers' own sign, and leave the Fermi level within 0.5 eV of the gap. At 300, 600 and 900 K it is still rising at one of those limits."]}, "run_times": {"this_property": ["r²SCAN+SOC single point with band energies, 4 runs (18 atoms, 48 k-points): from 8 s (bands at 4 k-points) to 33 s (bands at 106 k-points) on 16 vCPUs (AMD EPYC), summing to 74 s.", "Gaussian-process model of a hybrid's correction to the bands, 3 runs: 1 to 2 s each on 4 vCPUs (AMD EPYC), summing to 5 s.", "HSE06+SOC single point with band energies, 2 runs (18 atoms, 18 k-points, light settings): 75 s (bands at 14 k-points) and 86 s (bands at 18 k-points) on 16 vCPUs (AMD EPYC).", "BoltzTraP2, band interpolation and Boltzmann transport (18 atoms, 15 bands, 106 irreducible k-points): 5 s on 4 vCPUs (AMD EPYC).", "BoltzTraP2, band interpolation and search for valleys (18 atoms, 15 bands, 106 irreducible k-points): 2 s on 4 vCPUs (AMD EPYC).", "Together these used 63 vCPU-minutes."]}}